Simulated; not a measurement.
{"formula": "La3ZnAlS7", "space_group": "P6_3", "property": "point defect", "of": {"defect": "N on S's site", "site": ["S", "2b", "1/3", "2/3", 0.7827]}, "method": {"name": "DD-RSH-CAM supercell at one k-point, with the atoms held where r²SCAN left them after a search in PBEsol, and corrected for its size", "program": "VASP 6.6.1, with our DFT code for the band gap and the permittivities, and pydefect 0.10.1 for the correction", "known_error": "Four deep acceptors' levels were 0.4 to 1.2 eV deeper than measured."}, "notes": ["The remaining notes are on the crystal's structure and ground state.", "The gap in r²SCAN is typically 20 to 30% too narrow, by our tests."], "caution": "Some of these results are doubtful; see the notes after them.", "structure": {"cell": {"a": 10.277, "c": 6.118}, "sites": [["La", "6c", 0.1377, 0.3752, 0], ["Zn", "2a", 0, 0, 0.0635], ["Al", "2b", "1/3", "2/3", 0.4189], ["S", "2b", "1/3", "2/3", 0.7827], ["S", "6c", 0.0927, 0.2486, 0.5334], ["S", "6c", 0.1037, 0.5831, 0.2723]], "relaxed_in": "r²SCAN", "starting_structure": "a calculated one from the Materials Project"}, "values": {"host_band_gap_eV": 3.69, "stable_charges": [3, 0, -1], "transition_levels": [{"charges": "+3/0", "above_valence_band_eV": 0.65, "below_conduction_band_eV": 3.04}, {"charges": "0/-1", "above_valence_band_eV": 0.94, "below_conduction_band_eV": 2.74}]}, "ground_state": {"method": "r²SCAN", "program": "our DFT code", "energy_above_hull_meV_per_atom": 7, "magnetic_order": "none"}, "notes_on_the_results": {"notes": ["Charges from +3 to −1 were calculated, in a supercell of 48 atoms whose images lie 10.3 Å apart. There, at one mean-value k-point, away from Γ, VASP relaxed 20 defect structures with PBEsol, and then, with r²SCAN, the best at each charge that the defect held. A relaxation stops, often at its first step in the second functional, once it is predicted to gain under 4 meV more in the first or 8 meV in the second, and that gain is counted. One that runs out of steps may have up to 50 meV left. The size correction (after Kumagai and Oba) uses a static permittivity of 14.9 to 16.4 by axis. Of three sites it is on the one that is lowest at a charge of −1, by 0.02 and 0.57 eV in PBEsol. Its other charges were started only there, and on another site its levels may differ.", "VASP then ran DD-RSH-CAM on six of the defect's structures and on the perfect cell, with the atoms held. Those are the states that were stable in r²SCAN or might become so, and the hybrid hasn't tested any other charge. The valence-band top is the perfect cell's highest level, moved by r²SCAN's step from its k-point to the true top, and the gap of 3.7 eV is DD-RSH-CAM's by our DFT code. DD-RSH-CAM's share of exact exchange falls from 100% at short range to 16% at long range, which is the inverse of the crystal's electronic permittivity, and is half way between at 0.4 Å.", "As the Fermi level rises through the gap, the defect's charge goes from +3 to 0, then −1. (+3/0) lies 0.65 eV above the valence-band top and 3.04 eV below the conduction-band bottom. It takes more than one electron at once (negative U), and there the charge +2 lies 0.13 eV higher and +1 lies 0.88 eV higher. (0/−1) lies 0.94 eV above the valence-band top and 2.74 eV below the conduction-band bottom.", "Counting from the valence-band top, the study from r²SCAN's energies, in HSE06's gap of 3.3 eV, has (+3/0) at 0.35 eV; (0/−1) at 0.49 eV. That puts (+3/0) 2.96 eV and (0/−1) 2.82 eV below HSE06's conduction-band bottom. That study's energy at a charge of 0 isn't plain r²SCAN's, whose self-interaction tends to spread a carrier. The trapped hole's energy is taken from its orbital, as calculated in the same structure without that carrier.", "At a charge of −1, it has 1 Al at 1.86 Å and 3 La at 2.50 to 2.59 Å, where S had 1 Al at 2.23 Å and 3 La at 2.96 Å. At a charge of 0, with one unpaired electron and 84% of the atoms' spin on one N, it has 1 Al at 1.86 Å and 2 La at 2.54 Å, where S had 1 Al at 2.23 Å and 3 La at 2.96 Å (of which 1 La is now 3.62 Å away), and lies 0.4 Å off the site. At a charge of +3, it has 2 S at 1.76 to 1.81 Å and 2 La at 2.57 Å, where S had 1 Al at 2.23 Å and 3 La at 2.96 Å (of which 1 La is now 4.98 Å away and 1 Al is now 4.28 Å away), and lies 2.4 Å off the site.", "At a charge of +3, DD-RSH-CAM leaves a force of 0.8 eV/Å, net of any in the perfect cell, on an atom, so that state might gain up to some tenths of an eV by relaxing. With self-interaction taken out, the study in r²SCAN traps a hole 0.49 eV from the valence-band top, at a charge of 0. Methods can differ by half an eV or more on such a carrier, even on one structure.", "Much of the conduction-band bottom lies on La, whose 4f levels r²SCAN misplaces, so the defect's levels are less sure than usual.", "At a charge of +3 it has moved so far that it is really an interstitial beside a vacancy. Only the nearest neighbours are listed, so longer bonds may be left out.", "The remaining notes are on the crystal's structure and ground state.", "The crystal's relaxation moved far from the starting structure."]}, "run_times": {"this_property": ["Our DFT code, r²SCAN DFPT permittivity and Born charges with their ground state (24 atoms, 45 k-points, further k-points of its own for the field's response): 53 s on 16 vCPUs (AMD EPYC).", "Our DFT code, RPA@r²SCAN dielectric matrix at one q-point with its ground state (24 atoms, 2 k-points, 2,334 empty bands, 100 eV screening cutoff): 3.0 min on 16 vCPUs (AMD EPYC).", "Our DFT code, DD-RSH-CAM single point (24 atoms, 36 k-points): 3.4 min on 32 vCPUs (AMD EPYC).", "Our DFT code, DD-RSH-CAM's screened stand-in single point with band energies (24 atoms, 36 k-points, bands at 4 k-points): 4.0 min on 32 vCPUs (AMD EPYC).", "Our DFT code, r²SCAN single point (24 atoms, 36 k-points): 20 s on 4 vCPUs (AMD EPYC).", "Our DFT code, HSE06 single point with band energies (24 atoms, 36 k-points, bands at 4 k-points): 4.5 min on 32 vCPUs (AMD EPYC).", "Our DFT code, r²SCAN single point with band energies (24 atoms, 45 k-points, bands at 4 k-points): 27 s on 4 vCPUs (AMD EPYC).", "Our DFT code, r²SCAN DFPT Γ-point phonons, permittivity and Born charges with their ground state (24 atoms, 45 k-points, further k-points of its own for the field's response): 2.3 min on 16 vCPUs (AMD EPYC).", "pydefect, finite-size charge corrections, 34 runs: 2 to 5 s each on 4 vCPUs, summing to 1.8 min.", "Its runs, timed or not, include those on the perfect crystal, and the semilocal search for the defect's structures."]}}